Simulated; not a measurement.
{"title": "Selective deposition: binding and first reactions of BuSH [butanethiol] on Co(0001), with a full layer of H in fcc hollows", "notation": "A star marks what is bound to the surface.", "series": [{"series": "Selective deposition: BuSH [butanethiol] on each surface", "what_changes": "the surface"}, {"series": "Selective deposition: each inhibitor on Co(0001), with a full layer of H in fcc hollows", "what_changes": "the inhibitor"}], "method": {"slab": "The slab was cut from the bulk crystal, with 4 atomic layers. The lowest 2 are held at the bulk's places. For this record DFT relaxed all but the 32 held atoms of the slab's 80 (Co₆₄H₁₆), in a periodic cell of 9.85 by 9.85 Å at 120° (0.84 nm²) that is 27.5 Å high.", "dft": "Plane-wave PAW DFT in our DFT code, with a cutoff of 510 eV (around which the plane waves fade out), a 3×3 mesh of k-points shifted from Γ by 0.5 and 0.5 of a step, Gaussian smearing of 0.2 eV and a dipole correction. Each gas is one molecule in a box, at the same cutoff. Structures were converged on r²SCAN+rVV10's own forces, to 0.03 eV/Å unless a doubt says otherwise, by our optimiser, in which a learned potential only chooses the next point. Each energy is then a single point with a search for lower electronic states, magnetic ones included. That search keeps the slab's magnetic order.", "search_for_poses": "Poses of the whole molecule were proposed by the learned potential PET-MAD-S 1.6.0, the learned potential PET-OMat-S 1.0.0 and another learned potential, from 320 starts and by brief heating. DFT relaxed 7 of the lowest. The bound state is the lowest that stayed whole, of those and of the reactions' own starts, and a lower one may exist.", "search_for_reactions": "The sorts of reaction were chosen by rule, from the molecule's groups and the face's sites. Each was searched with the potential PET-OMat (PET-OMat-S 1.0, learned from PBE with spin), with D3(BJ) added, from many docked starts at a few sites of each kind and from the lowest poses, by climbing from half-made bonds and by driving them. DFT followed the likeliest paths of the likeliest sorts, going by their tops and by how firmly their products are held. A product is its own path's, and a lower one may lie at another site. A saddle has a negative curvature in DFT, and was followed down on both sides. No barrier was searched for between the gas, the bound state and a path's own start. A lower path, or another reaction altogether, may exist.", "warnings": "The optimiser's points go through the program's interface for dynamics, which can warn of a trajectory's energy whenever the search jumps to an unrelated structure. A real change of electronic state at a given structure shows against its single point, and is then listed as a doubt.", "states": "All of these are r²SCAN+rVV10's, unless a key names another method. An atom's number is its place in the cell, and a bonded neighbour is any atom within about 1.3 times the sum of the covalent radii, which at a saddle can be a mere contact. Energies count from the surface before the step, with any arriving gas far away. An imaginary wavenumber is from DFT's curvature along a direction that the optimiser's model gave, so its size is a lower limit. Atoms' moments are Hirshfeld's. Where a molecule has no bound empty level, its LUMO is a state of its box. A d band's centre is taken from 10 eV below the Fermi level to 5 eV above. The dipole is the whole cell's, and is positive where its positive end is on top. Lists of vibrations hold the other atoms still, and so can give a smaller imaginary one. Positions are those of the molecule and the atoms that hold it, with the vacuum along +z."}, "known_errors": ["This method's transition states missed our check against measurements: r²SCAN+rVV10 put 18 of 19, mostly of small molecules on silicon and metals, lower against the gas than experiments do, and was off by 0.38 eV on average (76% of their mean size, or 3.7 decades in a rate at 250 °C), and rev-vdW-DF2 by 0.30 eV (59%). A second check judged r²SCAN+rVV10's mean errors by pass marks that we fixed beforehand. Its measurements are mostly of small molecules, and its desorptions mostly of weakly bound ones, near 200 K. The 55 free-energy barriers to desorption from metals were 22% off, mostly too high, which passes, but is no better than guessing one value for all (rev-vdW-DF2 was 30% off, mostly too low, and misses). Without Au and Ag r²SCAN+rVV10's error is 32%, which would miss. The 31 on bare oxides and graphite were 18% off, which passes (rev-vdW-DF2 was 29% off, and misses). The 20 prefactors of desorption were 1.5 decades off, mostly too high, which only just passes, but is no better than guessing one value for all. The 16 free-energy barriers to a first reaction on metals were 26% off, mostly too low, which misses (rev-vdW-DF2 was 26% off, mostly too low, and misses). The 14 free-energy barriers to a layer's decomposition on metals were 51% off, mostly too high, which misses, and is no better than guessing one value for all (rev-vdW-DF2 was 50% off, and misses). The worst was four times too high, in a perfect layer that left its fragments no free site, and 3 more layers gave no value. The 10 chances that a precursor reacts at a collision were 4.2 decades off, too high in 8, which misses, and is no better than guessing one value for all (rev-vdW-DF2 was 4.0 decades off, too high in 8, and misses). About half of those references are our estimates from the dose that saturates a face, whereas the calculation is for its best site. The 12 chances that H₂ or CH₄ reacts at a collision with a metal were 1.6 decades off, too high in 12, which passes (rev-vdW-DF2 was 1.0 decades off, too high in 10, and passes). The 43 full layers' densities were 27% off, which misses. On metals the outcome was right for 42 of 43 molecules that react on heating, and 18 of 27 that leave whole, which misses. Another 5 of its slowest cases hadn't ended. No rate was checked for a precursor of Mo, Ru or Hf, on a native oxide, or for any precursor on a layer.", "In r²SCAN+rVV10, 39 bound states moved by 0.02 eV on average (1% of the binding), and by 0.2 eV at most. The tops of 34 fastest reactions moved by 0.11 eV (11% of the barrier): four were lower by 0.1 to 0.5 eV, and three were higher, the worst by 0.8 and 1.2 eV. Once a slower reaction's top fell by 0.5 eV, which made it the fastest. Both searches share their potentials and their rules for sites, so they can miss the same path.", "Four cases with cobalt's spin, three of them on its oxide, were repeated in VASP as r²SCAN+rVV10 single points. Of their 14 energies, 12 agree within 0.03 eV (by 1% of their mean size, on average). The other two are 0.4 and 1.1 eV higher in VASP (32% and 24%), which kept another spin in the first, and probably another electronic state in the second. Two repeats on the metal didn't finish.", "Outside the rates, energies are electronic ones, extrapolated to no smearing, with no zero-point, thermal or entropy terms and no spin–orbit coupling. They hold for this slab and coverage, and the slab's size wasn't varied for this case.", "The face is one ideal slab, without steps, defects or impurities other than any that its description names, and it carries one such molecule in each cell.", "These are calculated steps on ideal slabs, and no forecast of whether or where a film grows, even where the methods agree. A rule that we built on such steps called 22 of 50 published cases of selective deposition rightly (44%), where always saying “no selectivity” gets 25."], "binding": {"value": {"quantity": "adsorption energy, which is negative where it binds. With its sign turned it's the barrier to desorption, if none lies in the way of adsorption", "eV": {"r²SCAN+rVV10": -0.58, "optB88-vdW": -0.68, "rev-vdW-DF2": -0.53, "RPBE": 0.31}}, "relaxed_poses_above_the_lowest_in_r²SCAN+rVV10_eV": "0.00, 0.00, 0.01, 0.02, 0.02, 0.37, 0.37. These are the relaxations' own energies, before any search for a lower magnetic state.", "held_by": "no bond or hydrogen bond, going by distances", "shortest_distances_Å": {"its H to the face's Co": 2.94}, "states": {"the surface alone": {"bonded_neighbours_Å": {"Co63": "H67 1.70, H78 1.70, H66 1.70, 9 Co at 2.44 to 2.47", "Co64": "H68 1.70, H79 1.70, H67 1.70, 9 Co at 2.43 to 2.47"}, "bader_charges_e": {"Co63": 0.28, "Co64": 0.28}, "moments_muB": {"cell": 113.69, "Co63": 1.64, "Co64": 1.64}, "work_function_eV": 4.83, "d_band_centres_from_the_fermi_level_eV": {"Co63": -2.13, "Co64": -2.13}, "cell's_moment_by_method_muB": {"r²SCAN+rVV10": 113.7, "rev-vdW-DF2": 98.8, "optB88-vdW": 98.1, "RPBE": 100.6}, "dipole_e_Å": 0.15}, "the free molecule": {"bonded_neighbours_Å": {"S85": "H95 1.34, C84 1.82", "H90": "C82 1.10", "H94": "C84 1.09"}, "bader_charges_e": {"S85": 0.0, "H90": -0.03, "H94": 0.01}, "homo_lumo_gap_eV": {"r²SCAN+rVV10": 5.37}}, "the bound molecule": {"bonded_neighbours_Å": {"Co63": "H67 1.69, H66 1.70, H78 1.70, 9 Co at 2.43 to 2.47", "Co64": "H68 1.69, H67 1.70, H79 1.70, 9 Co at 2.43 to 2.47", "S85": "H95 1.35, C84 1.82", "H90": "C82 1.10", "H94": "C84 1.09"}, "bader_charges_e": {"Co63": 0.28, "Co64": 0.27, "S85": -0.01, "H90": -0.03, "H94": 0.01, "sum over the atoms from the gas": -0.01}, "moments_muB": {"cell": 113.66, "Co63": 1.64, "Co64": 1.63, "S85": 0.0, "H90": 0.0, "H94": 0.0}, "work_function_eV": 4.86, "dipole_e_Å": 0.14}}, "vibrations": {"method": "r²SCAN+rVV10, harmonic, with imaginary wavenumbers written as negative", "moving_atoms": "C4H10S", "zero_point_energy_less_the_reactants_eV": 0.01, "wavenumbers_per_cm": [3090, 3077, 3070, 3044, 3021, 3008, 3006, 2990, 2983, 2646, 1496, 1486, 1481, 1470, 1456, 1398, 1371, 1322, 1321, 1300, 1247, 1225, 1131, 1102, 1062, 1025, 951, 903, 854, 759, 727, 706, 395, 335, 259, 237, 157, 154, 131, 112, 68, 56, 27, 20, 17]}, "positions_Å": "Co63 1.23 -3.56 12.03; Co64 0.00 -1.42 12.03; C81 3.19 -3.89 15.99; C82 1.79 -3.30 15.94; C83 1.80 -1.78 16.00; C84 0.40 -1.19 15.89; S85 0.34 0.63 15.99; H86 3.80 -3.50 15.17; H87 3.70 -3.64 16.92; H88 3.17 -4.98 15.89; H89 1.19 -3.69 16.78; H90 1.28 -3.62 15.03; H91 2.27 -1.43 16.93; H92 2.42 -1.39 15.18; H93 -0.23 -1.53 16.72; H94 -0.08 -1.51 14.96; H95 1.26 0.86 15.03"}, "reactions": [{"sort": "scission of its S–H bond", "equation": "BuSH → SBu* + H*, by S–H scission", "reacting_bonds": {"where_the_path's_search_began": "over one Co atom", "bonds_to_break": ["S85–H95"], "pairs_that_the_search_drew_together": ["H95–Co49", "S85–Co49"]}, "outcome": "One saddle was found on the path.", "values": [{"quantity": "barrier, from the bound molecule to the highest saddle", "eV": {"r²SCAN+rVV10": 0.81, "optB88-vdW": 1.05, "rev-vdW-DF2": 0.87, "RPBE": 1.34}, "agreement": "The slab's 3 methods with dispersion span 0.24 eV, or 30% of r²SCAN+rVV10's value."}, {"quantity": "energy of the highest saddle, from the reactants apart", "eV": {"r²SCAN+rVV10": 0.23, "optB88-vdW": 0.36, "rev-vdW-DF2": 0.34, "RPBE": 1.66}}, {"quantity": "reaction energy with all the products on the surface, from the reactants apart", "eV": {"r²SCAN+rVV10": 0.17, "optB88-vdW": 0.31, "rev-vdW-DF2": 0.3, "RPBE": 1.63}}], "states": [{"state": "the path's start", "is": "a minimum", "energy_eV": -0.21, "lengths_Å": {"S85–H95": 1.35, "H95–Co49": 2.69, "S85–Co49": 3.21}, "bonded_neighbours_Å": {"Co49": "H72 1.71, H68 1.72, H69 1.72, 9 Co at 2.37 to 2.55", "S85": "H95 1.35, C84 1.84, Co54 2.38", "H95": "S85 1.35"}, "bader_charges_e": {"Co49": 0.26, "S85": 0.01, "H95": -0.01, "sum over the atoms from the gas": 0.09}, "moments_muB": {"cell": 113.09, "Co49": 1.68, "S85": 0.03, "H95": 0.0}, "work_function_eV": 3.81, "dipole_e_Å": 0.62, "other_bonds_since_the_reactants": "Co37–H69, Co38–H69 and Co54–S85 formed"}, {"state": "the saddle", "is": "a saddle", "energy_eV": 0.23, "lengths_Å": {"S85–H95": 1.86, "H95–Co49": 1.49, "S85–Co49": 2.24}, "imaginary_wavenumber_per_cm": 457, "bonded_neighbours_Å": {"Co49": "H95 1.49, H68 1.60, H72 1.60, H69 1.82, S85 2.24, Co54 2.46, Co64 2.53, Co52 2.55, Co50 2.56, Co61 2.56, Co53 2.58, Co36 2.81", "S85": "C84 1.85, Co49 2.24, Co54 2.26", "H95": "Co49 1.49"}, "bader_charges_e": {"Co49": 0.31, "S85": -0.24, "H95": 0.0, "sum over the atoms from the gas": -0.17}, "moments_muB": {"cell": 112.42, "Co49": 0.95, "S85": 0.07, "H95": -0.02}, "work_function_eV": 4.04, "dipole_e_Å": 0.52, "other_bonds_since_the_reactants": "Co33–H69, Co37–H69 and Co54–S85 formed"}, {"state": "the path's end", "is": "a minimum", "energy_eV": 0.17, "lengths_Å": {"S85–H95": 2.41, "H95–Co49": 1.46, "S85–Co49": 2.22}, "bonded_neighbours_Å": {"Co49": "H95 1.46, H68 1.58, H72 1.58, H69 1.82, S85 2.22, Co54 2.49, Co64 2.50, Co52 2.53, Co50 2.59, Co61 2.59, Co53 2.60", "S85": "C84 1.85, Co49 2.22, Co54 2.24, Co50 2.70", "H95": "Co49 1.46"}, "bader_charges_e": {"Co49": 0.31, "S85": -0.3, "H95": -0.05, "sum over the atoms from the gas": -0.28}, "moments_muB": {"cell": 112.21, "Co49": 0.76, "S85": 0.07, "H95": -0.02}, "work_function_eV": 4.16, "dipole_e_Å": 0.47, "other_bonds_since_the_reactants": "Co33–H69, Co37–H69, Co50–S85 and Co54–S85 formed"}], "vibrations_at_its_top": {"method": "r²SCAN+rVV10, harmonic, with imaginary wavenumbers written as negative", "moving_atoms": "C4H13CoS", "zero_point_energy_less_the_reactants_eV": -0.05, "wavenumbers_per_cm": [3091, 3084, 3077, 3046, 3024, 3018, 3009, 2998, 2989, 1895, 1496, 1491, 1477, 1458, 1445, 1400, 1383, 1363, 1335, 1329, 1314, 1286, 1231, 1208, 1174, 1106, 1073, 1069, 1059, 1017, 1008, 1005, 966, 950, 917, 875, 803, 733, 686, 612, 520, 468, 339, 290, 264, 250, 225, 216, 184, 172, 138, 113, 93, 83, 43, 24, -454]}, "positions_Å": {"the saddle": "Co49 1.22 0.72 12.49; Co54 2.43 2.85 12.20; C81 4.13 5.20 16.38; C82 3.10 4.10 16.14; C83 3.76 2.81 15.68; C84 2.80 1.67 15.36; S85 1.49 2.19 14.15; H86 4.86 4.91 17.14; H87 4.69 5.41 15.45; H88 3.66 6.13 16.70; H89 2.39 4.44 15.39; H90 2.53 3.92 17.05; H91 4.37 3.01 14.79; H92 4.45 2.45 16.45; H93 2.25 1.35 16.25; H94 3.32 0.82 14.93; H95 1.08 0.39 13.94", "the path's end": "Co49 1.23 0.68 12.55; Co50 -0.04 2.86 11.99; Co54 2.42 2.84 12.20; C81 4.16 5.23 16.35; C82 3.10 4.16 16.11; C83 3.73 2.84 15.68; C84 2.75 1.72 15.37; S85 1.47 2.22 14.13; H86 4.86 4.93 17.13; H87 4.73 5.42 15.43; H88 3.70 6.18 16.65; H89 2.41 4.50 15.34; H90 2.51 4.01 17.02; H91 4.36 3.02 14.80; H92 4.40 2.48 16.47; H93 2.17 1.44 16.25; H94 3.26 0.84 14.98; H95 1.13 -0.14 13.75"}}, {"sort": "scission of its C–S bond", "equation": "BuSH → SH* + C₄H₉*", "reacting_bonds": {"where_the_path's_search_began": "over one Co atom", "bonds_to_break": ["C84–S85"], "pairs_that_the_search_drew_together": ["C84–Co62", "S85–Co62"]}, "outcome": "One saddle was found on the path.", "values": [{"quantity": "barrier, from the bound molecule to the highest saddle", "eV": {"r²SCAN+rVV10": 1.91, "optB88-vdW": 1.97, "rev-vdW-DF2": 1.87, "RPBE": 2.29}, "agreement": "The slab's 3 methods with dispersion span 0.10 eV, or 5% of r²SCAN+rVV10's value."}, {"quantity": "energy of the highest saddle, from the reactants apart", "eV": {"r²SCAN+rVV10": 1.32, "optB88-vdW": 1.29, "rev-vdW-DF2": 1.34, "RPBE": 2.6}}, {"quantity": "reaction energy with all the products on the surface, from the reactants apart", "eV": {"r²SCAN+rVV10": 0.99, "optB88-vdW": 1.0, "rev-vdW-DF2": 1.1, "RPBE": 2.4}}], "states": [{"state": "the saddle", "is": "a saddle", "energy_eV": 1.32, "lengths_Å": {"C84–S85": 2.41, "C84–Co62": 2.51, "S85–Co62": 2.19}, "imaginary_wavenumber_per_cm": 226, "bonded_neighbours_Å": {"Co62": "H77 1.63, H66 1.64, S85 2.19, Co61 2.48, Co58 2.57, Co63 2.57, Co57 2.59, Co50 2.60, Co51 2.61", "C84": "H94 1.08, H93 1.09, C83 1.50", "S85": "H95 1.35, Co62 2.19, Co61 2.27"}, "bader_charges_e": {"Co62": 0.48, "C84": -0.11, "S85": -0.19, "sum over the atoms from the gas": -0.16}, "moments_muB": {"cell": 112.22, "Co62": 1.47, "C84": -0.16, "S85": 0.01}, "work_function_eV": 3.91, "dipole_e_Å": 0.58, "other_bonds_since_the_reactants": "Co34–H65, Co45–H65 and Co61–S85 formed, and Co34–Co62, Co45–Co62 and Co46–Co62 parted"}, {"state": "the path's end", "is": "a minimum", "energy_eV": 0.99, "lengths_Å": {"C84–S85": 2.92, "C84–Co62": 2.13, "S85–Co62": 2.26}, "bonded_neighbours_Å": {"Co62": "H66 1.58, H77 1.60, H65 1.81, C84 2.13, S85 2.26, Co63 2.54, Co61 2.57, Co58 2.57, Co57 2.67, Co51 2.68, Co50 2.68", "C84": "H93 1.09, H94 1.09, C83 1.51, Co62 2.13", "S85": "H95 1.35, Co62 2.26, Co61 2.27"}, "bader_charges_e": {"Co62": 0.5, "C84": -0.13, "S85": -0.28, "sum over the atoms from the gas": -0.41}, "moments_muB": {"cell": 112.17, "Co62": 1.09, "C84": -0.07, "S85": 0.05}, "work_function_eV": 4.41, "dipole_e_Å": 0.35, "other_bonds_since_the_reactants": "Co45–H65 and Co61–S85 formed, and Co34–Co62, Co45–Co62 and Co46–Co62 parted"}]}], "other_sorts_that_were_searched": [{"sort": "scission of one of its C–H bonds", "equation": "BuSH → C₄H₉S* + H*, by C–H scission", "outcome": "The potential ranked it behind those above, so DFT didn't follow it."}], "rates": {"about": "Rates are by transition-state theory, from each named method's energies on r²SCAN+rVV10's structures, with a value for each temperature. The spread is the range of the methods' logarithms. rev-vdW-DF2 and optB88-vdW are close kin, so their agreement shows little. Gases are ideal, with their translation, rigid rotation, symmetry number and spin. Calculated vibrations are r²SCAN+rVV10's harmonic ones, of the whole molecule and of the surface's light atoms that it engages. A small imaginary one counts as real, and any under 50 cm⁻¹ is raised to that. Estimated vibrations come from a rule of ours, which turns a gas's rigid motions into soft vibrations and is fitted to calculated ones, so their prefactors are only typical ones. On 919 calculated states, most of them outside that fit, it misses the free energy's thermal part by 12% on average (about 13-fold in a rate at 280 °C), and by far more with bulky ligands, so it's shifted to match a like calculated state where there is one. Every site is taken to cover 0.2 nm², to match the calculated one, to ignore its neighbours and to trap each molecule that strikes it while it's empty. Desorption follows from that by detailed balance. “At once” marks a constant over kT/h, about 10¹³ s⁻¹, where this theory fails and no spread is given. A reaction's rate is how fast an unreacted site is converted for good, if that were its only reaction. A product can fall back until its by-product leaves, or until a further step uses it up, which is assumed to take a second. Only the time that a site spends unreacted is counted, so a rate can exceed that step's. An H atom that splits off an arriving molecule on a metal is assumed not to return. The rate includes the wait for a molecule, so it can't exceed the collisions, and methods that all reach that limit may still differ on the barrier. Tunnelling, other conformers and a weakly bound molecule's free gliding are left out, so the spread isn't the whole error. These are single steps on an ideal face, and not rates of growth.", "celsius": [150, 250, 350, 450], "gas_pressure_Pa": 10, "log10_collisions_with_a_site_per_second": [4.4, 4.4, 4.3, 4.3], "the_whole_molecule": {"vibrations": "calculated", "entropy_of_adsorption_J_per_mol_K_at_250_C_and_1_bar": -163, "desorption": {"log10_prefactor_per_second_at_250_C": 16.7, "arrhenius_activation_energy_eV_at_250_C": {"r²SCAN+rVV10": 0.48, "rev-vdW-DF2": 0.43, "optB88-vdW": 0.58}, "log10_rate_constant_per_second": {"r²SCAN+rVV10": [10.9, 12.0, 12.7, "at once"], "rev-vdW-DF2": [11.5, 12.5, "at once", "at once"], "optB88-vdW": [9.7, 11.1, 11.9, 12.6], "spread": [1.8, 1.4, null, null]}}, "log10_share_of_sites_taken_if_it_did_not_react": {"r²SCAN+rVV10": [-6.4, -7.6, -8.4, -8.9], "rev-vdW-DF2": [-7.0, -8.1, -8.8, -9.3], "optB88-vdW": [-5.3, -6.7, -7.6, -8.2], "spread": [1.7, 1.4, 1.2, 1.1]}}, "reactions": [{"equation": "BuSH → SBu* + H*, by S–H scission", "note": "By r²SCAN+rVV10 at 150 °C its H could return within a second, so its rate holds only if that H is carried off.", "vibrations": "calculated", "over_its_transition_state_from_the_bound_molecule": {"log10_prefactor_per_second_at_250_C": 11.6, "arrhenius_activation_energy_eV_at_250_C": {"r²SCAN+rVV10": 0.75, "rev-vdW-DF2": 0.81, "optB88-vdW": 0.99}, "log10_rate_constant_per_second": {"r²SCAN+rVV10": [2.7, 4.4, 5.5, 6.4], "rev-vdW-DF2": [1.9, 3.8, 5.0, 6.0], "optB88-vdW": [-0.1, 2.1, 3.6, 4.7], "spread": [2.8, 2.3, 1.9, 1.7]}}, "log10_reverse_rate_constant_per_second": {"r²SCAN+rVV10": [12.2, 12.4, 12.5, 12.5], "rev-vdW-DF2": [12.4, 12.5, 12.6, 12.7], "optB88-vdW": [12.3, 12.4, 12.5, 12.6], "spread": [0.2, 0.1, 0.1, 0.2]}, "log10_chance_that_a_colliding_molecule_reacts_before_it_leaves": {"r²SCAN+rVV10": [-8.3, -7.7, -7.3, -7.0], "rev-vdW-DF2": [-9.7, -8.8, -8.2, -7.8], "optB88-vdW": [-9.9, -9.1, -8.4, -7.9], "spread": [1.6, 1.4, 1.1, 0.9]}, "log10_rate_per_site_per_second_if_it_were_the_only_reaction": {"r²SCAN+rVV10": [-3.9, -3.3, -2.9, -2.6], "rev-vdW-DF2": [-5.2, -4.4, -3.9, -3.4], "optB88-vdW": [-5.5, -4.7, -4.1, -3.6], "spread": [1.6, 1.4, 1.2, 1.0]}}, {"equation": "BuSH → SH* + C₄H₉*", "note": "By r²SCAN+rVV10 at 150 °C its product mostly falls back, so its rate rests on the assumed further step, and would be higher if that is quicker, as when its parts move apart on the metal or one of them desorbs.", "vibrations": "calculated and estimated", "over_its_transition_state_from_the_bound_molecule": {"log10_prefactor_per_second_at_250_C": 11.6, "log10_rate_constant_per_second": {"r²SCAN+rVV10": [-11.0, -6.7, -3.8, -1.6], "rev-vdW-DF2": [-10.7, -6.4, -3.5, -1.4], "optB88-vdW": [-11.8, -7.3, -4.3, -2.1], "spread": [1.1, 0.9, 0.8, 0.7]}}, "log10_rate_per_site_per_second_if_it_were_the_only_reaction": {"r²SCAN+rVV10": [-26.3, -24.0, -22.3, -21.1], "rev-vdW-DF2": [-27.5, -24.9, -23.2, -21.8], "optB88-vdW": [-26.4, -24.0, -22.4, -21.2], "spread": [1.2, 0.9, 0.9, 0.7]}}]}, "run_times": ["placing of the adsorbate's starts, by geometry alone: 4 s on 4 vCPUs (AMD EPYC).", "relaxations with a learned potential, and not DFT, 2 runs (95 atoms): 2 to 33 s each on one shared H100.", "anneals by molecular dynamics, and relaxations with a learned potential, and not DFT, 3 runs (95 atoms): 38 to 87 s each on one shared H100.", "search for poses with the learned potential PET-MAD-S 1.6.0 and D3 (95 atoms): 1,236 s on 16 vCPUs (AMD EPYC).", "search for poses with the learned potential PET-OMat-S 1.0.0 and D3 (95 atoms): 711 s on 16 vCPUs (AMD EPYC).", "r²SCAN+rVV10 relaxation in our DFT code, with the learned potential PET-OMat choosing the steps, 13 runs (80 to 95 atoms): 492 to 2,136 s each on 16 vCPUs (AMD EPYC, Intel Xeon).", "r²SCAN+rVV10 single point in our DFT code, with a search for lower electronic states, 13 runs (80 to 95 atoms): 407 to 1,476 s each on 16 vCPUs (AMD EPYC, Intel Xeon).", "r²SCAN+rVV10 relaxation of a molecule in our DFT code, with the learned potential PET-MAD choosing the steps (15 atoms): 24 s on 8 vCPUs (AMD EPYC).", "r²SCAN+rVV10 single point of a molecule in our DFT code, with a search for lower electronic states (15 atoms): 36 s on 8 vCPUs (AMD EPYC).", "search for the step's paths with the learned potential PET-OMat and D3(BJ), 3 runs (95 atoms): 1,475 to 2,791 s each on 16 vCPUs (AMD EPYC).", "r²SCAN+rVV10 search for saddles and their ends in our DFT code, with the learned potential PET-OMat choosing the steps, 2 runs (95 atoms): 4,407 to 15,220 s each on 32 vCPUs (AMD EPYC, Intel Xeon).", "rev-vdW-DF2 single point of a molecule in our DFT code, with a search for lower electronic states (15 atoms): 18 s on 8 vCPUs (AMD EPYC).", "optB88-vdW single point of a molecule in our DFT code, with a search for lower electronic states (15 atoms): 19 s on 8 vCPUs (AMD EPYC).", "RPBE single point of a molecule in our DFT code, with a search for lower electronic states (15 atoms): 11 s on 8 vCPUs (AMD EPYC).", "rev-vdW-DF2 single point in our DFT code, with a search for lower electronic states, 2 runs (80 to 95 atoms): 174 to 605 s each on 16 vCPUs (AMD EPYC, Intel Xeon).", "optB88-vdW single point in our DFT code, with a search for lower electronic states, 2 runs (80 to 95 atoms): 441 to 490 s each on 16 vCPUs (Intel Xeon).", "RPBE single point in our DFT code, with a search for lower electronic states, 2 runs (80 to 95 atoms): 204 to 451 s each on 16 vCPUs (AMD EPYC, Intel Xeon).", "rev-vdW-DF2 single points on 3 structures in our DFT code, with a search for lower electronic states, 2 runs (95 atoms): 535 to 656 s each on 16 vCPUs (AMD EPYC).", "optB88-vdW single points on 3 structures in our DFT code, with a search for lower electronic states, 2 runs (95 atoms): 556 to 1,444 s each on 16 vCPUs (AMD EPYC, Intel Xeon).", "RPBE single points on 3 structures in our DFT code, with a search for lower electronic states, 2 runs (95 atoms): 553 to 1,596 s each on 16 vCPUs (AMD EPYC, Intel Xeon).", "r²SCAN+rVV10 force constants by finite differences in our DFT code, 8 runs (80 to 95 atoms): 1,072 to 10,408 s each on 16 vCPUs (AMD EPYC, Intel Xeon).", "r²SCAN+rVV10 force constants by finite differences in our DFT code (15 atoms): 335 s on 8 vCPUs (AMD EPYC)."]}